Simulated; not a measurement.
{"formula": "Ca2HgOsO6", "space_group": "R3", "property": "effective masses", "method": {"name": "r²SCAN without spin–orbit coupling or phonons, as the bare bands' conductivity masses, averaged over each edge's carriers at 300 K", "program": "The DFT code and BoltzTraP2 26.3.1"}, "notes": ["A carrier's mass is the harmonic mean over directions.", "The distance to the next band is the least at one k-point, among the states within 0.1 eV of the edge.", "The masses are averaged over magnetic domains.", "Spin–orbit coupling on its heavy atoms can change the masses markedly.", "The moments are held in their order, which a real crystal may have lost at 300 K. Another order, even of nearly the same energy, can halve or double a heavy mass.", "The remaining notes are on the crystal's structure and ground state.", "The magnetic orders were compared without spin–orbit coupling, which is strong on Os, and can change which is lowest.", "r²SCAN can choose the wrong magnetic order, or give one to a crystal that really has none."], "caution": "Some of these results are doubtful; see the notes after them.", "structure": {"cell": {"a": 5.698, "c": 15.478}, "sites": [["Ca", "3a", 0, 0, 0], ["Ca", "3a", 0, 0, 0.485], ["Hg", "3a", 0, 0, 0.2273], ["Os", "3a", 0, 0, 0.7991], ["O", "9b", 0, 0.2843, 0.7406], ["O", "9b", 0.0762, 0.6829, 0.5501]], "relaxed_in": "r²SCAN", "starting_structure": "a calculated one from the Alexandria database"}, "values": {"electron_mass_mₑ": 4.2, "electron_masses_by_direction_mₑ": {"in the ab plane": 3.0, "along c": 26}, "electron_density_of_states_mass_mₑ": 6.9, "effective_density_of_conduction_states_at_300_K_per_cm3": 4.5e+20, "distance_to_the_next_conduction_band_of_its_spin_eV": 0.42, "hole_mass_mₑ": 8.0, "hole_masses_by_direction_mₑ": {"in the ab plane": 7.0, "along c": 12}, "hole_density_of_states_mass_mₑ": 9.8, "effective_density_of_valence_states_at_300_K_per_cm3": 7.7e+20, "distance_to_the_next_valence_band_of_its_spin_eV": 0.03}, "ground_state": {"method": "r²SCAN", "program": "dft", "energy_above_hull_meV_per_atom": 47, "magnetic_order": "antiferromagnetic", "kind_of_order_is_decided_in_this_method": false}, "notes_on_the_results": {"notes": ["The gap of these bands, 0.26 eV, is well under HSE06's, 1.31, but HSE06 can overstate the gaps of such compounds, so either may be the nearer.", "The real crystal may be a metal, without these band edges.", "The magnetic cell is twice as large as the crystal's primitive cell. That folds the bands, so the next band can be the same one, brought from another wavevector.", "The remaining notes are on the crystal's structure and ground state.", "The magnetic order is undecided, since the states that were compared may fill their orbitals differently.", "In its magnetic order, a distortion strains the crystal by up to 0.7% and shifts atoms by up to 0.06 Å, which is averaged out in the structure that is given.", "Without a U, the gap in r²SCAN of a compound with moments on an open d shell can be several times too narrow."], "on_the_method": {"known_error": "We have no test on magnets or on bands as narrow as its electrons' and holes', whose masses depend strongly on the functional, and whose real carriers often hop as small polarons."}}, "run_times": {"this_property": ["r²SCAN single point with band energies, 6 runs (20 atoms, 256 k-points, spin-polarised): from 2.0 min (bands at 41 k-points) to 4.0 min (bands at 311 k-points) on 16 vCPUs (Intel Xeon), summing to 18 min.", "BoltzTraP2, band interpolation and Boltzmann transport (20 atoms, 6 bands, 410 irreducible k-points): 6 s on 4 vCPUs (AMD EPYC).", "Together these used 4.8 vCPU-hours."]}}